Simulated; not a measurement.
{"property": "how strain changes a hop's barrier", "host": "zircon-type ZrSiO4", "formula": "ZrSiO4", "defect": "an interstitial Mn", "symbol": "Mn_i", "method": "Plane-wave PAW DFT, in a supercell of 180 sites with one k-point away from Γ, Gaussian smearing of 0.01 eV and no symmetry, at 0 K and without vibrations, dispersion or spin–orbit coupling. The starts are the lowest form and the highest saddle of the lowest path for long-range travel that a search with elastic bands had found in r²SCAN, without strain and with an older build. r²SCAN relaxed the atoms to 0.005 eV/Å without strain, and to 0.01 at each strain of the series. The saddle, to twice those forces, came from a minimum-mode search that tested its curvature and order once but not its ends, and was mostly followed by relaxations across that mode and our own Newton steps along it. HSE06 and PBEsol each moved the atoms again, without strain. Each method has its own lattice and elastic constants, and its cutoff's middle is 570 eV in r²SCAN, 510 eV in HSE06 and 510 eV in PBEsol. Each relaxed cell was searched for lower electronic states, with an open shell's net spin held. A strained one starts from the unstrained structure and magnetic order, so another form may come lower under strain. Dipoles come from the stress less the perfect supercell's, averaged over the defect's own symmetry. Charged formation energies have Kumagai and Oba's correction, with r²SCAN's static permittivity and its slope in the strain. Their dipoles take the band edge's own slope, in place of the program's estimated offset. A barrier is a plain difference of energies.", "known_error": "This kind missed its check against measurements. The main methods missed five measured migration volumes, all small, by 93% of their mean size on average. Only one was in a host with a gap, germanium, where r²SCAN has the right sign but over twice the size. No saddle's anisotropy was checked. A migration volume can depend on the supercell's size, mostly in oxides and Ge. In r²SCAN a larger supercell changed 13 of 77 migration volumes by over 10% and 0.5 Å³, with a median of 19% among those. Ten of them were among the 32 in oxides, and two among the five in Ge.", "definitions": "Strain and stress are positive in tension. The conventional cell's a lies along x and its b in the plane of x and y, and tensors are listed as xx, yy, zz, yz, xz and xy. The elastic dipole is minus the formation energy's slope in the strain, with the atoms' chemical potentials fixed. The relaxation volume is that energy's slope in the pressure, where 1 Å³ is 6.24 meV/GPa. It's the crystal's change of volume at a fixed number of sites. An atom's listed neighbours are only its nearest, and may leave out bonds that are over about a tenth longer. A charged defect's values depend on where its electrons go, and have the Fermi level tied to the valence band's top unless they name the conduction band. Where a strain splits either edge, dipoles and slopes take its mean. The barrier is the saddle's energy over the lowest form's, which needn't lie beside it, and leaves out the defect's formation. The migration dipole is the saddle's less the mean over the lowest form's orientations, and a positive migration volume means that pressure raises the barrier. Under biaxial strain the crystal is a film on the named plane with a free face, and under uniaxial stress a bar along the named direction with free sides, both by linear elasticity. Slopes are for the printed orientation under each equivalent plane or direction. The series takes at each sign the one that lowers the energy most, as if the defect could turn, and does so for the form and the saddle separately, so it gives the easiest copy of this hop, which needn't be enough for long-range travel. The barrier's slopes hold only while a strain splits the lowest form's orientations by less than kT.", "notes": ["This charge needn't be the stable one at a given Fermi level.", "Without strain, one such path runs only along one line, or any equivalent one, and the search found none as low that spreads further.", "All the methods share a supercell and k-point that needn't have the host's symmetry. Where an unpaired electron has nearly equal orbitals to choose from, that can pick one or turn the dipole."], "host_crystal": {"space_group": "I4_1/amd", "a_b_c_Å": {"r²SCAN": [6.623, 6.623, 5.988], "HSE06": [6.616, 6.616, 5.966], "PBEsol": [6.616, 6.616, 5.976]}, "volume_per_atom_Å3": {"r²SCAN": 10.94, "HSE06": 10.88, "PBEsol": 10.9}, "bulk_modulus_GPa": {"r²SCAN": 223, "HSE06": 223, "PBEsol": 217}, "elastic_constants_in_r²SCAN_GPa": {"C11": 417, "C12": 66, "C13": 154, "C33": 480, "C44": 110, "C66": 49}, "band_gap_eV": {"r²SCAN": 5.24, "HSE06": 6.49, "PBEsol": 4.7}, "gap_under_pressure_meV_per_GPa": {"r²SCAN": 27.6, "HSE06": 27.5, "PBEsol": 25.8}}, "lowest_form": {"charge": 3, "net_spin_μB": 4, "structure_in_r²SCAN": {"point_group_within_0.04_Å": "1", "in_words": "One Mn lies between the sites, with 2 O at 1.84 to 1.85 Å, 4 O at 2.01 to 2.11 Å and 2 Si at 2.52 to 2.53 Å. The host's other largest moves are O by 0.37 Å. The largest moments, in μB, are 3.49 on Mn.", "nearest_atoms_Å": ["Mn 0.00 0.00 0.00", "O 1.81 -0.24 0.26", "O -1.81 -0.23 -0.29", "O -0.38 -1.31 1.47", "O 0.41 1.67 -1.14", "O 0.39 -1.35 -1.57", "O -0.43 1.73 1.13", "Si -1.83 -1.57 0.74", "Si 1.81 -1.59 -0.78"]}, "Bader_charges_and_volumes_in_r²SCAN": "Mn +1.74 e and 7.4 Å³; the perfect host's O -1.52 e and 13.3 Å³; the perfect host's Si +3.32 e and 2.8 Å³; the perfect host's Zr +2.77 e and 9.6 Å³", "elastic_dipole_eV": {"r²SCAN": [20.5, 13.7, 12.4, 0.7, -1.6, -0.4], "HSE06": [20.6, 13.3, 13.7, 1.2, -1.6, -0.6], "PBEsol": [18.2, 11.8, 13.3, 1.6, -1.8, -0.7]}, "relaxation_volume_Å3": {"r²SCAN": 11.6, "HSE06": 11.7, "PBEsol": 10.8}, "relaxation_volume_with_the_Fermi_level_at_the_conduction_band_Å3": {"r²SCAN": 24.8, "HSE06": 24.9, "PBEsol": 23.2}}, "saddle": {"charge": 3, "net_spin_μB": 4, "structure_in_r²SCAN": {"point_group_within_0.04_Å": "2", "in_words": "One Mn lies between the sites, with 4 O at 1.86 to 1.90 Å and 1 Si at 2.49 Å. The largest moments, in μB, are 3.48 on Mn, 0.10 on O and 0.10 on O.", "nearest_atoms_Å": ["Mn 0.00 0.00 0.00", "O -1.63 -0.31 0.83", "O -0.31 -1.63 -0.83", "O 1.82 -0.35 0.41", "O -0.35 1.82 -0.41", "Si -1.76 -1.76 0.00"]}, "Bader_charges_and_volumes_in_r²SCAN": "Mn +1.70 e and 8.0 Å³", "elastic_dipole_eV": {"r²SCAN": [19.0, 19.0, 10.9, -1.3, 1.3, -0.6], "HSE06": [18.8, 18.8, 12.1, -1.3, 1.3, -0.6], "PBEsol": [16.5, 16.5, 11.9, -1.4, 1.4, -0.6]}, "relaxation_volume_Å3": {"r²SCAN": 12.4, "HSE06": 12.6, "PBEsol": 11.5}, "relaxation_volume_with_the_Fermi_level_at_the_conduction_band_Å3": {"r²SCAN": 25.7, "HSE06": 25.8, "PBEsol": 23.9}}, "hop": {"largest_moves_between_its_ends": "Mn by (-0.2, 0.2, -1.5) Å", "barrier_eV": {"r²SCAN": 0.7, "HSE06": 0.73, "PBEsol": 0.62}, "migration_dipole_eV": {"r²SCAN": [1.9, 1.9, -1.5, -1.3, 1.3, -0.6], "HSE06": [1.9, 1.9, -1.6, -1.3, 1.3, -0.6], "PBEsol": [1.5, 1.5, -1.4, -1.4, 1.4, -0.6]}, "migration_volume_Å3": {"r²SCAN": 0.8, "HSE06": 0.9, "PBEsol": 0.7}, "slopes_of_the_barrier": {"meV_per_%_of_biaxial_strain": {"(0 0 1)": {"r²SCAN": -48, "HSE06": -48, "PBEsol": -39}}, "meV_per_%_of_strain_under_uniaxial_stress": {"[1 0 0], [0 1 0]": {"r²SCAN": -23, "HSE06": -23, "PBEsol": -18}}}, "classical_rates_with_an_assumed_prefactor_of_1e13_per_s": {"at_400_°C": {"log10_of_hops_per_s": {"r²SCAN": 7.7, "HSE06": 7.5, "PBEsol": 8.4}, "factor_at_1_GPa_of_pressure": {"r²SCAN": 0.91, "HSE06": 0.91, "PBEsol": 0.93}, "range_of_the_methods_in_decades": 0.9}}}, "agreement_of_the_methods": "Each of the defect's volumes and slopes has 3 methods. Of the 7 that aren't close to zero, they agree on every sign, and their range is a median 9% of the largest size.", "series_in_r²SCAN": {"hydrostatic_pressure": {"volume_change_%": [-1.5, 0.0, 1.5], "pressure_GPa": [3.48, 0.0, -3.21], "lowest_form": {"mean_distance_from_Mn_to_its_4_nearest_O_Å": [1.976, 1.94, 1.945]}, "saddle": {"mean_distance_from_Mn_to_its_4_nearest_O_Å": [1.876, 1.878, 1.881]}, "barrier_eV": [0.721, 0.702, 0.684]}, "biaxial_strain_on_(0 0 1)": {"strain_%": [-2.0, -1.0, 0.0, 1.0, 2.0], "stress_GPa": [-8.51, -4.05, 0.0, 3.64, 6.89], "volume_change_per_unit_strain": 1.36, "lowest_form": {"mean_distance_from_Mn_to_its_4_nearest_O_Å": [1.96, 1.972, 1.94, 1.937, 1.936]}, "saddle": {"mean_distance_from_Mn_to_its_4_nearest_O_Å": [1.867, 1.872, 1.878, 1.885, 1.893]}, "barrier_eV": [0.799, 0.752, 0.702, 0.655, 0.609]}, "uniaxial_stress_along_[1 0 0]_unless_another_is_named": {"strain_%": [-1.0, 0.0, 1.0], "stress_GPa": [-3.81, 0.0, 3.53], "volume_change_per_unit_strain": 0.65, "lowest_form": {"direction": ["[0 1 0]", null, "[1 0 0]"], "mean_distance_from_Mn_to_its_4_nearest_O_Å": [1.937, 1.94, 1.938]}, "saddle": {"mean_distance_from_Mn_to_its_4_nearest_O_Å": [1.875, 1.878, 1.882]}, "barrier_eV": [0.76, 0.702, 0.714]}}, "run_times": ["r²SCAN relaxation and search for lower states of the perfect supercell, in the DFT code (180 atoms): 416 s on 8 vCPUs (AMD EPYC).", "r²SCAN relaxation and search for lower states, in the DFT code (181 atoms): 419 s on 8 vCPUs (AMD EPYC 9755).", "r²SCAN relaxations and searches for lower states under strain of the perfect supercell, in the DFT code, 4 runs (180 atoms): 612 to 976 s each on 8 vCPUs (AMD EPYC).", "r²SCAN relaxations and searches for lower states under strain, in the DFT code (181 atoms): 3,682 s on 8 vCPUs (AMD EPYC 9755).", "r²SCAN saddle search and search for lower states, in the DFT code (181 atoms): 2,651 s on 8 vCPUs (AMD EPYC 9755).", "r²SCAN saddle searches and searches for lower states under strain, in the DFT code (181 atoms): 2,910 s on 8 vCPUs (AMD EPYC 9755).", "HSE06 relaxation and search for lower states of the perfect supercell, in the DFT code (180 atoms): 40 s on one H100.", "HSE06 relaxation and search for lower states, in the DFT code (181 atoms): 42 s on one H100.", "HSE06 saddle search and search for lower states, in the DFT code (181 atoms): 43 s on one H100.", "PBEsol relaxation and search for lower states of the perfect supercell, in the DFT code (180 atoms): 130 s on 8 vCPUs (AMD EPYC).", "PBEsol relaxation and search for lower states, in the DFT code (181 atoms): 316 s on 8 vCPUs (AMD EPYC 9755).", "PBEsol saddle search and search for lower states, in the DFT code (181 atoms): 384 s on 8 vCPUs (AMD EPYC 9755)."]}